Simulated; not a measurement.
{"formula": "Na2YAcSe4", "space_group": "P2/m", "property": "effective masses", "method": {"name": "r²SCAN+rVV10 without spin–orbit coupling or phonons, as the bare bands' conductivity masses, averaged over each edge's carriers at 300 K", "program": "The DFT code and BoltzTraP2 26.3.1", "known_error": "In our tests against HSE06 with spin–orbit coupling, r²SCAN's mean masses were 8% off for the electrons of 12 semiconductors and 13% off for the holes of nine, which were mostly too light."}, "notes": ["A carrier's mass is the harmonic mean over directions.", "The distance to the next band is the least at one k-point, among the states within 0.1 eV of the edge.", "Spin–orbit coupling on its heavy atoms can change the masses markedly.", "Coordinates of k are in the reciprocal axes of the conventional cell.", "The remaining notes are on the crystal's structure and ground state.", "The gap in r²SCAN+rVV10 is typically 20 to 30% too narrow, by our tests.", "With spin–orbit coupling a gap in r²SCAN+rVV10 is usually too narrow, so it needn't be nearer the real one than the gap without."], "values": {"electron_mass_mₑ": 0.57, "electron_masses_by_direction_mₑ": {"at 6° from c": 0.45, "along b": 0.54, "at 6° from the normal to the bc plane": 0.82}, "electron_density_of_states_mass_mₑ": 0.69, "effective_density_of_conduction_states_at_300_K_per_cm3": 1.4e+19, "conduction_bottom_at": "zone-boundary point k = (0.5, 0.5, −0.5)", "distance_to_the_next_conduction_band_eV": 0.13, "hole_mass_mₑ": 1.4, "hole_masses_by_direction_mₑ": {"normal to the bc plane": 0.85, "along c": 1.9, "along b": 2.1}, "hole_density_of_states_mass_mₑ": 3.7, "effective_density_of_valence_states_at_300_K_per_cm3": 1.8e+20, "valence_top_at": "near k = (0, 0.12, 0)", "distance_to_the_next_valence_band_eV": 0.01}, "structure": {"cell": {"a": 7.32, "b": 4.298, "c": 7.47, "beta": 109.84}, "sites": [["Na", "1a", 0, 0, 0], ["Na", "1f", 0, 0.5, 0.5], ["Y", "1e", 0.5, 0.5, 0], ["Ac", "1g", 0.5, 0, 0.5], ["Se", "2m", 0.2638, 0, 0.7704], ["Se", "2n", 0.2552, 0.5, 0.233]], "relaxed_in": "r²SCAN+rVV10", "starting_structure": "a calculated one from the Alexandria database"}, "ground_state": {"method": "r²SCAN+rVV10", "program": "dft", "energy_above_hull_meV_per_atom": 24, "magnetic_order": "none"}, "run_times": {"this_property": ["r²SCAN+rVV10 single point with band energies, 2 runs (8 atoms, 48 k-points): 25 s (bands at 9 k-points) and 49 s (bands at 72 k-points) on 4 vCPUs (Intel Xeon).", "r²SCAN+rVV10 single point with band energies, 4 runs (8 atoms, 48 k-points): from 25 s (bands at 260 k-points) to 43 s (bands at 320 k-points) on 16 vCPUs (Intel Xeon), summing to 2.1 min.", "BoltzTraP2, band interpolation and Boltzmann transport (8 atoms, 6 bands, 588 irreducible k-points): 24 s on 4 vCPUs (AMD EPYC).", "Together these used 41 vCPU-minutes."]}}